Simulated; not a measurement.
{"formula": "Mo2FeB2", "space_group": "P4/mbm", "property": "magnetic ground state among collinear orders", "method": {"name": "r²SCAN", "program": "dft", "known_error": "On metals of V to Ni other than oxides and halides in our tests, it told rightly whether a magnet has a net moment or is an antiferromagnet in 82 of 96, made strong magnets' net moments 14% too large on average, and gave moments to 13 of 22 that have no magnetic order."}, "notes": ["The moments are spins alone, and a site's is that within a sphere whose radius is about 0.4 of its atom's shortest bond.", "r²SCAN can give a metal moments that are too large, or that the real one lacks, and can choose the wrong order."], "caution": "Some of these results are doubtful; see the notes after them.", "values": {"magnetic_order": "antiferromagnetic", "kind_of_order_is_decided_in_this_method": true, "net_moment_μB_per_formula_unit": 0.0, "site_moments_μB": {"Fe": [2.55, -2.55]}, "list_of_orders": [{"order": "the ground state's order (spins opposed in all of the Fe–Fe pairs at 3.14 Å, none at 4.08 Å and none at 5.77 Å)", "energy_meV_per_magnetic_atom": -91}, {"order": "spins opposed in none of the Fe–Fe pairs at 3.14 Å, all at 4.08 Å and none at 5.77 Å", "energy_meV_per_magnetic_atom": -70}, {"order": "spins opposed in all of the Fe–Fe pairs at 3.14 Å, half at 4.08 Å and all at 5.77 Å", "energy_meV_per_magnetic_atom": -54}, {"order": "spins opposed in all of the Fe–Fe pairs at 3.14 Å, half at 4.08 Å and half at 5.77 Å", "energy_meV_per_magnetic_atom": -45}, {"order": "parallel spins", "energy_meV_per_magnetic_atom": 0}]}, "structure": {"cell": {"a": 5.797, "c": 3.13}, "sites": [["Mo", "4g", 0.1775, 0.6775, 0], ["Fe", "2b", 0, 0, 0.5], ["B", "4h", 0.3889, 0.8889, 0.5]], "relaxed_in": "r²SCAN", "starting_structure": "a calculated one from the Materials Project"}, "ground_state": {"method": "r²SCAN", "program": "dft", "energy_above_hull_meV_per_atom": 0}, "notes_on_the_results": {"notes": ["By their coarse meshes of k-points, the list's energies can be several meV off.", "Learned potentials relaxed some other structures of this formula and put them higher, and DFT didn't calculate them, so one may still be lower.", "Spins are opposed in all of the Fe–Fe pairs at 3.13 Å and in none at 4.10 Å. The spins form alternating (001) layers, 3.1 Å apart.", "This is the lowest state found from 16 collinear starts. The list's distances and energies, per Fe, are from rougher runs with fewer k-points, on the structure relaxed from parallel spins. With the two compared states relaxed and with the full k-points, this state lies 88 meV per Fe below parallel spins. The list leaves out further states, from −39 up."]}}